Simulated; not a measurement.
{"step": "N2* → 2 N*", "covered_by": "Si*, 19 in the cell, or 16.9 a nm²", "face": "Mo(110)", "about": "Part of a network of reactions for the thermal atomic layer deposition of Mo on itself. The slab was cut from the crystal at rev-vdW-DF2's lattice (a = 3.149 Å), and is 6.7 Å thick, with its lowest 50% of atoms held. In rev-vdW-DF2's tests of this slab with Cl, CO and an adatom, a finer k-mesh than the energies' moved an energy of adsorption by up to 0.03 eV (1.5%), a wider cell (where the site was the same) by 0.02 eV (0.8%), and more held layers by 0.02 eV (0.9%), where the percentages are of those energies' mean size. ", "method": "Plane-wave PAW DFT in our DFT code. rev-vdW-DF2 made the structures and vibrations, from starts that learned potentials proposed, and r²SCAN+rVV10, optB88-vdW and RPBE are single points on those structures. optB88-vdW is close kin to rev-vdW-DF2, so their agreement shows little. RPBE has no dispersion, so it binds large fragments too weakly, to the slab and to each other. A star marks what is adsorbed. Energies are electronic, with no zero-point energy unless they say so. PET-MAD ran with D3 dispersion. The slab is Mo64, with its lowest 32 atoms held, in a cell of 1.12 nm² by 25 Å, with a dipole correction. Its k-mesh is 2×2 shifted for structures and 3×3 for energies, which are extrapolated from a Gaussian smearing of 0.2 eV. Each energy had a search for lower electronic states. rev-vdW-DF2's also tested for a magnet, and the other methods have spin only where it found one. In a bond or a structure the slab's atoms are marked (s) and the layer's (l), and z is from the slab's highest atom under the layer alone. Atoms count as bonded within 1.22 times the sum of their covalent radii plus 0.1 Å, and hollows of different stacking aren't told apart. Wavenumbers are with the slab held still, so by the reduced mass the stretch of a bond to one of its atoms is too low, by up to about half where that atom is much the lighter. The layer is held still too, so the stretch of a heavy atom's bond to one of its light atoms can be several times too low. The layer serves as the surface. Its atoms stay near their places in the lowest arrangement found in which all touch the slab, and none of the slab's moves by over about 1.8 Å. Each energy is taken against that layer alone. Whatever the equation names is added to the whole layer. Whether such a layer would form, or last at a process's temperature, isn't tested here. Each reactant and product is at its lowest found, in a cell of its own with the whole layer.", "the_layer_alone_in_rev-vdW-DF2": {"copies_by_their_bonds": {"Si to 3 Mo": 14, "no bond to the slab": 2, "Si to 4 Mo": 2, "Si to 1 Mo": 1}, "contacts_of_bonding_length_between_copies": {"Si–Si": 34}}, "search": "The learned potential PET-MAD began 18 scans and 40 guesses with the bonds half made, and refined the lowest. DFT tried 3 of its lowest paths, and a lower one may exist. Moves between sites are taken to be faster than the step.", "known_errors": ["Against 15 barriers of small molecules on Ru, Rh, Ir and NiAl, derived from measurements (three are those of functionals that match molecular beams, one of them RPBE), the mean absolute error was 0.41 eV (46% of the mean size) in rev-vdW-DF2, 0.50 (55%) in r²SCAN+rVV10, 0.35 (39%) in optB88-vdW and 0.16 (18%) in RPBE. On average rev-vdW-DF2 put the 7 from the gas 0.56 eV (77%) too low, the 5 splittings on the surface 0.29 eV (31%) too low and the 3 recombinations 0.28 eV (22%) too high. In rev-vdW-DF2, 29 differences between them of over 0.2 eV (0.87 on average) were 58% off, and 86% had the right sign. So rev-vdW-DF2 missed our pass mark (0.2 eV and 25%, with differences under 50% off and 85% right in sign). RPBE met it. Trends between faces are barely tested. No measured case had a halogen, a precursor or a large ligand, or was on Mo or a silicide.", "That check is of clean faces. Among spectators only two values were checked, water's binding among O on Ru and CO's barrier to burning among O on Rh (with 0.44 of a layer, against the measured 0.5), and the mean absolute error was 0.18 eV (20% of the mean size) in rev-vdW-DF2, 0.33 (37%) in r²SCAN+rVV10, 0.18 (21%) in optB88-vdW and 0.27 (30%) in RPBE. These are too few for a pass.", "A lower arrangement may exist. A fragment that is no step's reactant has seldom had such a start.", "Of 161 random states and tops on covered faces, a search twice as long from another seed found one lower by over 0.1 eV for 29 (18%), by 1.12 eV at most, and only a higher one for 25. It found one for 1 of the 2 that had none.", "In 14 random cases with no spin in the narrower cells, VASP's r²SCAN+rVV10 gave the saddles' heights over their two ends within 0.008 eV of this program's on average (1.0% of their mean size), and 0.04 eV at worst."], "outcome": "The top is a saddle that was converged on DFT's forces, with a negative curvature along its mode. DFT relaxations from its two sides gave the structures before and after it. Those could stop at 0.05 eV/Å, so either may be a shelf and no true minimum.", "top_above_the_reactants_eV": {"covered": {"rev-vdW-DF2": 1.44, "r²SCAN+rVV10": 1.43, "optB88-vdW": 1.37, "RPBE": 2.03, "range": "0.66 eV, 42% of their mean size (0.07 eV without RPBE)"}, "clean": {"rev-vdW-DF2": 0.62, "r²SCAN+rVV10": 0.69, "optB88-vdW": 0.56, "RPBE": 0.59}}, "top_above_the_free_molecule_eV": {"covered": {"rev-vdW-DF2": 1.31, "r²SCAN+rVV10": 1.3, "optB88-vdW": 1.2, "RPBE": 2.09, "range": "0.89 eV, 60% of their mean size (0.11 eV without RPBE)", "signs": "agree"}, "clean": {"rev-vdW-DF2": -0.99, "r²SCAN+rVV10": -1.11, "optB88-vdW": -0.94, "RPBE": -0.19}}, "top_above_the_products_eV": {"covered": {"rev-vdW-DF2": 2.97, "r²SCAN+rVV10": 3.19, "optB88-vdW": 3.05, "RPBE": 2.89, "range": "0.30 eV, 10% of their mean size (0.22 eV without RPBE)"}, "clean": {"rev-vdW-DF2": 2.59, "r²SCAN+rVV10": 2.78, "optB88-vdW": 2.63, "RPBE": 2.6}}, "reaction_energy_eV": {"covered": {"rev-vdW-DF2": -1.54, "r²SCAN+rVV10": -1.76, "optB88-vdW": -1.68, "RPBE": -0.86, "range": "0.90 eV, 62% of their mean size (0.22 eV without RPBE)", "signs": "agree"}, "clean": {"rev-vdW-DF2": -1.97, "r²SCAN+rVV10": -2.1, "optB88-vdW": -2.07, "RPBE": -2.01}}, "rise_of_the_top_from_the_clean_face_eV": {"rev-vdW-DF2": 2.3, "r²SCAN+rVV10": 2.41, "optB88-vdW": 2.14, "RPBE": 2.28, "range": "0.27 eV, 12% of their mean size (0.27 eV without RPBE)", "signs": "agree"}, "rates": {"about": "By transition-state theory, at kT/h over the highest in free energy of the top and the two sides, with no tunnelling, diffusion or count of equivalent paths. Where two fragments meet, a constant is per site, and is to be multiplied by both coverages. The adsorbate's atoms vibrate harmonically on a rigid slab, with imaginary modes and those under 50 cm⁻¹ raised to that, which understates the entropy of what is loosely bound. They leave out the layer's own vibrations and the entropy of its arrangements.", "°C": [200, 300, 400], "forward": {"rev-vdW-DF2_zero_point_change_to_the_top_eV": 0.0, "rev-vdW-DF2_prefactor_over_the_top_at_300_°C_per_s": "2.3e+09", "log10_rate_constant_per_s": {"rev-vdW-DF2": [-5.8, -3.2, -1.4], "r²SCAN+rVV10": [-5.7, -3.2, -1.4], "optB88-vdW": [-5.0, -2.6, -0.9], "RPBE": [-12.1, -8.5, -5.9], "range": [7.1, 5.9, 5.0], "range_without_RPBE": [0.8, 0.6, 0.5]}}, "backward": {"rev-vdW-DF2_zero_point_change_to_the_top_eV": -0.05, "rev-vdW-DF2_prefactor_over_the_top_at_300_°C_per_s": "1.4e+13", "log10_rate_constant_per_s": {"rev-vdW-DF2": [-18.1, -12.6, -8.7], "r²SCAN+rVV10": [-20.4, -14.5, -10.3], "optB88-vdW": [-18.9, -13.2, -9.3], "RPBE": [-17.2, -11.8, -8.1], "range": [3.2, 2.7, 2.2], "range_without_RPBE": [2.3, 1.9, 1.6]}}, "from_the_gas": {"about": "Of an ideal gas that is trapped at every collision, and then either leaves or takes this step, on 15 sites a nm².", "collisions_per_site_and_s_at_10_Pa": [15000.0, 14000.0, 13000.0], "log10_chance_per_collision": {"rev-vdW-DF2": [-17.9, -15.4, -13.6], "r²SCAN+rVV10": [-17.8, -15.3, -13.5], "optB88-vdW": [-16.7, -14.4, -12.8], "RPBE": [-26.2, -22.2, -19.4], "range": [9.5, 7.8, 6.6], "range_without_RPBE": [1.2, 1.0, 0.8]}}}, "in_rev-vdW-DF2": {"apart": {"N2*": "no bond to the slab", "N*": "N to 3 Si"}, "along_the_path": {"before": {"eV_against_the_top_on_the_structures_mesh": -0.43, "parting_N1–N2_Å": 1.47, "bonded": "N to 2 Si (×2)"}, "top": {"eV_against_the_top_on_the_structures_mesh": 0.0, "parting_N1–N2_Å": 1.98, "bonded": "N to 2 Si (×2)"}, "after": {"eV_against_the_top_on_the_structures_mesh": -3.05, "parting_N1–N2_Å": 2.85, "bonded": "N to 3 Si (×2)"}}, "at_the_top": {"bonds_to_the_slab_Å": {"N1–Si(l)": [1.76, 1.79], "N2–Si(l)": [1.73, 1.8]}, "bader_charge_e": -3.22, "bader_charges_e": {"N1": -1.62, "N2": -1.6}, "work_function_eV": {"the_layer_alone": 4.85, "with_it": 5.12}, "wavenumbers_cm-1": "462i 258 497 539 569 703", "structure_Å": "N1 0.00 0.00 2.98; N2 1.95 0.35 3.03; Si(l) -0.68 1.04 1.74; Si(l) 0.03 -1.40 1.87; Si(l) 2.01 1.68 1.93; Si(l) 2.58 -0.99 2.01"}}, "notes": ["N2* is bound differently on the clean face (N to 3 Mo (×2)), so the two faces' values are of unlike states."], "run_times": ["a search for a fragment's layers with the learned potential PET-MAD (89 atoms): 1,412 s on 16 vCPUs (AMD EPYC).", "anneals by molecular dynamics, and relaxations with a learned potential, and not DFT (83 atoms): 107 s on one shared H100.", "relaxations with a learned potential, and not DFT (83 atoms): 2 s on one shared H100.", "rev-vdW-DF2 relaxation of a slab in our DFT code, 5 runs (83 atoms): 49 to 226 s each on 16 vCPUs (AMD EPYC, Intel Xeon).", "rev-vdW-DF2 single point on a slab in our DFT code, with a search for lower electronic states, 4 runs (83 to 85 atoms): 28 to 1,250 s each on 16 vCPUs (AMD EPYC, Intel Xeon).", "a search for a fragment's poses with the learned potential PET-MAD (85 atoms): 134 s on 16 vCPUs (AMD EPYC).", "a search for a step's saddles with the learned potential PET-MAD (85 atoms): 1,002 s on 16 vCPUs (AMD EPYC).", "rev-vdW-DF2 search for a saddle and its ends in our DFT code, with the learned potential PET-MAD choosing the steps (85 atoms): 1,711 s on 16 vCPUs (AMD EPYC).", "r²SCAN+rVV10 single point on a slab in our DFT code, with a search for lower electronic states, 2 runs (83 to 85 atoms): 182 to 356 s each on 16 vCPUs (AMD EPYC, Intel Xeon).", "optB88-vdW single point on a slab in our DFT code, with a search for lower electronic states, 2 runs (83 to 85 atoms): 69 to 203 s each on 16 vCPUs (Intel Xeon).", "RPBE single point on a slab in our DFT code, with a search for lower electronic states, 2 runs (83 to 85 atoms): 54 to 103 s each on 16 vCPUs (Intel Xeon).", "rev-vdW-DF2 force constants of an adsorbate by finite differences in our DFT code (85 atoms): 190 s on 16 vCPUs (AMD EPYC)."]}